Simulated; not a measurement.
{"material": "amorphous Si₈₇B₁₃ oxynitride with 31% N", "family": "silicate glasses and oxynitrides", "design": {"base": "Si", "second": "B", "second_percent": 13, "third": null, "third_percent": 0, "fourth": null, "fourth_percent": 0, "nitrogen": 31}, "nominal_atomic_percent": {"B": 4.86, "N": 19.41, "O": 43.21, "Si": 32.52}, "method": "The learned potential PET-MAD-S 1.6 cooled 6 melts of about 99 atoms (starting temperature 4100 to 4400 K) at 110 to 120 K/ps, with its pressure corrected to DFT's, to 45% of their starting temperature, and then to 300 K in a few ps. r²SCAN+rVV10 then relaxed each glass's atoms and volume at 0 K. Springs kept the hot anions from pairing. So fast a quench leaves more disorder than a real glass has, and the composition may really crystallise or unmix. VASP then calculated the cells in r²SCAN+rVV10 at one k-point, without spin. A learned potential proposes how the ions follow a strain or a field, and directions in which it slides are pinned. That can leave one cell's modulus a fifth too high. The moduli are Voigt's averages, an upper bound. Neighbours are counted within 1.32 times the cation's usual distance to its three nearest anions, and their means are over the cations. The mean bond length averages each kind of bond's median. The formation energy is from the elements' crystals and molecules, with no correction. The electrons' responses are plain r²SCAN's. The spectrum is of independent electrons on a finer mesh, with the empty bands raised by HSE06's shift. Tauc's line is fitted where α is 30,000 to 200,000 per cm, and no gap is given where it ends well below the cells' lowest transitions. The index is at 633 nm, from ε∞ in a finite field, with that spectrum's dispersion.", "check_against_measurements": {"summary": "Against measurements on dense films and bulk glasses of oxides and oxynitrides, this method's mean error, and its root-mean-square error in a change, were: density 1% low and 5% (45 cases); Young's modulus 18% low and 21% (29 cases); index 1% high and 3% (34 cases); dielectric constant κ 3% low and 37% (76 cases); Tauc gap 13% low and 23% (31 cases, and 1 with no value). Over amorphous materials of all sorts, they were 1% high and 2% for 50 bond lengths, and 1% high and 13% for 53 coordination numbers. No formation energy or thermal conductivity was compared.", "properties": {"density": {"bar": "met", "least_change_taken_as_resolved": "12%"}, "Young's modulus": {"bar": "missed, with an error in a change of 21% (23% among films), against a bar of 11% and 64% for predicting no change", "least_change_taken_as_resolved": "26%"}, "refractive index": {"bar": "missed, with an error in a change of 4.1% among films, against a bar of 3.5% and 19% for predicting no change", "least_change_taken_as_resolved": "7%"}, "dielectric constant κ": {"bar": "missed, with an error in a change of 37% (45% among films), against a bar of 15% and 90% for predicting no change", "least_change_taken_as_resolved": "57%"}, "Tauc gap": {"bar": "missed, with an error in a change of 23%, against a bar of 9% and 39% for predicting no change", "least_change_taken_as_resolved": "26%"}, "mean bond length": {"bar": "missed, with an error in a change of 2.7% among films, against a bar of 2% and 22% for predicting no change", "least_change_taken_as_resolved": "4%"}, "mean coordination number": {"bar": "missed, with an error in a change of 13% (15% among films), against a bar of 10% and 69% for predicting no change", "least_change_taken_as_resolved": "17%"}}}, "caution": "Some of these results are doubtful; see the notes after them.", "density_g_per_cm3": {"mean": 2.414, "standard_error": 0.074, "cells": 6}, "youngs_modulus_gpa": {"mean": 101.295, "standard_error": 10.204, "cells": 6}, "refractive_index": {"mean": 1.625, "standard_error": 0.028, "cells": 4}, "static_dielectric_constant": {"mean": 4.861, "standard_error": 0.289, "cells": 4}, "tauc_gap_ev": {"mean": 5.679, "standard_error": 0.275, "cells": 4}, "mean_coordination": {"mean": 3.833, "standard_error": 0.027, "cells": 6}, "mean_bond_length_angstrom": {"mean": 1.64, "standard_error": 0.002, "cells": 6}, "formation_energy_ev_per_atom": {"mean": -2.222, "standard_error": 0.008, "cells": 6}, "neighbours": {"B": {"N": {"number": 1.655, "median_distance_angstrom": 1.451}, "O": {"number": 1.138, "median_distance_angstrom": 1.366}}, "N": {"B": {"number": 0.417, "median_distance_angstrom": 1.451}, "Si": {"number": 2.452, "median_distance_angstrom": 1.728}}, "O": {"B": {"number": 0.128, "median_distance_angstrom": 1.366}, "Si": {"number": 1.899, "median_distance_angstrom": 1.626}}, "Si": {"N": {"number": 1.461, "median_distance_angstrom": 1.728}, "O": {"number": 2.528, "median_distance_angstrom": 1.626}}}, "spectrum": {"note": "Near and below the gap it includes the defect states that so fast a quench leaves.", "photon_energy_ev": [4.7, 5.2, 5.7, 6.2, 6.7, 7.2, 7.7, 8.2, 8.7], "epsilon_2": [0.003, 0.01, 0.058, 0.119, 0.257, 0.356, 0.599, 1.006, 1.416]}, "notes_on_the_results": {"known_limit": "Over the 6 cells of amorphous Si₈₇B₁₃ oxynitride with 31% N, 6 of the 29 B atoms have only two neighbours. The learned potential's fast quench often leaves such atoms, so boron's coordination here, and the properties that depend on it, needn't be a real glass's.", "remarks": ["HSE06's highest filled and lowest empty levels at Γ, which may be a defect's, lie 4.98, 4.49, 4.98, 4.72 eV apart in the cells. It puts the six levels on each side of the gap 0.98 eV further apart, on average, than r²SCAN does.", "Tauc's line is fitted to the cells' mean r²SCAN spectrum of independent electrons, raised by that much, where α is 30,000 to 200,000 cm⁻¹. α first reaches 10,000 cm⁻¹ at 5.85 eV and 100,000 cm⁻¹ at 7.55 eV.", "The cells' own indices are 1.619, 1.552, 1.690, 1.638, and those cells' mean density is 2.432 g/cm³."]}, "run_times": ["melt and quench on the learned potential PET-MAD-S 1.6, 6 runs (96 to 102 atoms): 3,687 to 8,559 s each on 4 vCPUs (AMD EPYC, Intel Xeon).", "r²SCAN+rVV10 relaxation in VASP, 6 runs (96 to 102 atoms): 210 to 412 s each on 16 vCPUs (AMD EPYC, Intel Xeon).", "r²SCAN response to a field in VASP, 4 runs (99 to 102 atoms): 653 to 854 s each on 16 vCPUs (Intel Xeon).", "r²SCAN+rVV10 force constants in VASP, 4 runs (99 to 102 atoms): 347 to 502 s each on 16 vCPUs (AMD EPYC, Intel Xeon).", "r²SCAN+rVV10 elastic constants in VASP, 6 runs (96 to 102 atoms): 487 to 1,178 s each on 16 vCPUs (AMD EPYC, Intel Xeon).", "HSE06 levels in VASP, 4 runs (99 to 102 atoms): 84 to 120 s each on 16 vCPUs (Intel Xeon).", "r²SCAN optical spectrum in VASP, 4 runs (99 to 102 atoms): 360 to 635 s each on 16 vCPUs (AMD EPYC, Intel Xeon).", "r²SCAN response to a field in VASP (again, by damped steps, as the Born charges had missed their sum rule), 2 runs (99 atoms): 1,959 to 2,330 s each on 16 vCPUs (AMD EPYC)."]}